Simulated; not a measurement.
{"formula": "CsNaMnCl6", "space_group": "P312", "property": "electric field gradients and quadrupole couplings", "method": {"name": "r²SCAN+U+rVV10 (U = 1.7 eV on Mn)", "program": "dft", "known_error": "In our tests on 74 crystals, none a known magnet or with a U, 83 quadrupole couplings lay typically 10% from the measured ones, but small ones can be far off, and in four salts with nearly degenerate d orbitals Fe's Mössbauer splittings were mostly 1.6 to 3 times too large."}, "notes": ["The gradients are for atoms at rest. Vzz is the tensor's principal value of largest size. A coupling is the size of eQVzz/h, for the isotope's tabulated quadrupole moment Q (Stone, IAEA, INDC(NDS)-0833, 2021).", "The gradients are those of the magnetic state, whose order, uneven filling of the orbitals or slight distortion can give a site a gradient or an asymmetry that the structure's symmetry forbids. Where it makes a site's atoms differ, the largest is given. An NQR line leaves out the hyperfine field of that order, which would split it.", "The remaining notes are on the crystal's structure and ground state.", "In our tests on five chlorides and bromides, the gap in r²SCAN with a U was up to 1.5 eV too narrow.", "r²SCAN+U+rVV10 can choose the wrong magnetic order, or give one to a crystal that really has none."], "caution": "The crystal's structure or ground state is in some doubt; see the notes after the results.", "values": {"sites": {"Cs": {"Vzz_1e21_V_per_m2": -6.08, "asymmetry": 0.0, "isotope": "133Cs", "quadrupole_coupling_size_MHz": 0.504, "highest_NQR_line_MHz": 0.108}, "Na": {"Vzz_1e21_V_per_m2": 0.52, "asymmetry": 0.0, "isotope": "23Na", "quadrupole_coupling_size_MHz": 1.3, "highest_NQR_line_MHz": 0.649}, "Mn": {"Vzz_1e21_V_per_m2": -0.092, "asymmetry": 0.0, "isotope": "55Mn", "quadrupole_coupling_size_MHz": 0.734, "highest_NQR_line_MHz": 0.22}, "Cl": {"Vzz_1e21_V_per_m2": 20.6, "asymmetry": 0.1, "Vzz_axis": "towards a neighbouring Mn", "isotope": "35Cl", "quadrupole_coupling_size_MHz": 40.8, "highest_NQR_line_MHz": 20.4}}}, "structure": {"cell": {"a": 6.667, "c": 7.393}, "sites": [["Cs", "1a", 0, 0, 0], ["Na", "1d", "1/3", "2/3", 0.5], ["Mn", "1f", "2/3", "1/3", 0.5], ["Cl", "6l", 0.3917, 0.0499, 0.681]], "relaxed_in": "r²SCAN+U+rVV10 (U = 1.7 eV on Mn)", "starting_structure": "a calculated one from the Alexandria database"}, "ground_state": {"method": "r²SCAN+U+rVV10", "program": "dft", "energy_above_hull_meV_per_atom": 85, "magnetic_order": "ferromagnetic", "kind_of_order_is_decided_in_this_method": false}, "notes_on_the_results": {"notes": ["Among the atoms of Cl, Vzz lies along 6 different directions.", "By Löwdin's projections, Cl's p orbital along the axis of Vzz holds 1.60 electrons, and the two across it 1.93 each on average. These counts move charge from anions to cations, so they compare only between sites with like neighbours, and to about 0.03 electron. In our tests such counts followed large changes of a gradient, but not always those of about 10%.", "The remaining notes are on the crystal's structure and ground state.", "The magnetic order is undecided, since the lowest states are too close to rank with confidence."]}, "run_times": {"this_property": ["r²SCAN+U+rVV10 single point with electric field gradients (9 atoms, 150 k-points, spin-polarised): 65 s on 4 vCPUs (Intel Xeon).", "r²SCAN+U+rVV10 single point (9 atoms, 150 k-points, spin-polarised): 75 s on 4 vCPUs (Intel Xeon).", "Together these used 9.3 vCPU-minutes."]}}